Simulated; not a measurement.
{"formula": "IrPt2Zn8", "space_group": "Immm", "property": "relaxed structure and formation energy", "method": {"name": "r²SCAN", "program": "our DFT code", "known_error": "On alloys and other crystals with few anions or none in our tests, it missed measured formation enthalpies by 0.05 eV per atom and volumes by 1.5% on average. Its competing phases and elements may have used any of our builds. Put on one zero, their energies agreed within 0.13 meV per atom in nine of ten, but about one magnetic run in fifty ended in another state."}, "notes": ["A learned potential took the relaxation's first steps, and DFT finished it. No distortion of lower symmetry was looked for, except any that an order of spins or orbitals brings, so the crystal may be unstable against one.", "The values with spin–orbit coupling rest on a further run, with no atom moved. All the others leave it out. In our tests on six compounds, our DFT code and VASP differed by 0.01 eV per atom on average in the coupling's effect on the formation energy.", "The hull is built from a list of measured and predicted phases of these elements, in the same method. Most of those were relaxed by a learned potential and then loosely by DFT, which in a few left the potential's cell as it was.", "In our tests the cohesive energies of 22 transition metals missed by 0.4 eV per atom on average, and a compound carries its elements' errors in proportion.", "The states at the Fermi level are averaged over about 0.1 eV.", "A label such as Zn1 counts that element's sites, in the structure's order.", "The formation energy is relative to fcc Ir, fcc Pt and hcp Zn.", "Our list of phases has no other structure of this formula, so none was compared."], "structure": {"cell": {"a": 4.107, "b": 6.792, "c": 11.371}, "sites": [["Ir", "2a", 0, 0, 0], ["Pt", "4i", 0, 0, 0.297], ["Zn", "4h", 0, 0.1983, 0.5], ["Zn", "4j", 0.5, 0, 0.1483], ["Zn", "8l", 0, 0.2905, 0.1447]], "relaxed_in": "r²SCAN", "before_relaxation": {"source": "a calculated one from the Alexandria database", "space_group": "Immm", "cell": {"a": 4.207, "b": 6.947, "c": 11.233}, "sites": [["Ir", "2a", 0, 0, 0], ["Pt", "4i", 0, 0, 0.2936], ["Zn", "4h", 0, 0.1949, 0.5], ["Zn", "4j", 0.5, 0, 0.146], ["Zn", "8l", 0, 0.2946, 0.1444]]}}, "values": {"formation_energy_eV_per_atom": -0.389, "energy_above_hull_meV_per_atom": 16, "cohesive_energy_eV_per_atom": 3.14, "band_gap_eV": 0.0, "states_at_fermi_level_per_eV_per_atom": 0.3, "unenhanced_sommerfeld_coefficient_mJ_per_K2_per_mol_of_atoms": 0.7, "density_g_per_cm3": 11.57, "volume_Å3_per_atom": 14.42, "magnetic_order": "none", "formation_energy_with_spin_orbit_eV_per_atom": -0.372, "band_gap_with_spin_orbit_eV": 0.0, "states_at_fermi_level_with_spin_orbit_per_eV_per_atom": 0.31, "dimensions_of_bonding": 3, "is_polar": false, "nearest_neighbours_Å": {"Ir–Zn": 2.57, "Pt–Zn": 2.58, "Zn–Zn": 2.63}, "neighbours": {"Ir": "12 Zn (4 at 2.57, 4 at 2.66 and 4 at 2.90 Å) [cuboctahedron]", "Pt": "10 Zn at 2.58 to 2.67 Å", "Zn1": "7 Zn (4 at 2.63, 2 at 2.65 and 1 at 2.69 Å), 2 Pt at 2.67 Å and 2 Ir at 2.90 Å", "Zn2": "8 Zn (2 at 2.65, 2 at 2.75 and 4 at 2.85 Å), 2 Ir at 2.66 Å and 2 Pt at 2.66 Å [distorted cuboctahedron]", "Zn3": "1 Ir at 2.57 Å, 3 Pt (2 at 2.58 and 1 at 2.62 Å) and 6 Zn (2 at 2.63, 1 at 2.75 and 3 at 2.85 Å)"}, "shortest_distances_of_other_pairs_Å": {"Ir–Pt": 3.38}, "lowest_mixture_of_other_formulas": [{"formula": "PtZn3", "space_group": "I4/mmm", "share_of_atoms": 0.636, "formation_energy_eV_per_atom": -0.441, "structure_is_from": "the Materials Project"}, {"formula": "Ir4Zn9", "space_group": "I4/mmm", "share_of_atoms": 0.295, "formation_energy_eV_per_atom": -0.305, "structure_is_from": "our own calculations"}, {"formula": "PtZn2", "space_group": "Cmcm", "share_of_atoms": 0.068, "formation_energy_eV_per_atom": -0.512, "structure_is_from": "Alexandria"}], "energy_above_that_mixture_meV_per_atom": 16}, "notes_on_the_results": {"notes": ["No lower state came from starting with parallel or opposed spins."]}, "run_times": {"relaxation_and_ground_state": ["The learned potential PET-MAD, first guess at the structure, which DFT may not use (11 atoms): 13 s on 4 vCPUs (AMD EPYC).", "Our DFT code, r²SCAN single point, 10 runs (11 atoms): from 6 s (300 k-points, light settings) to 15 s (540 k-points) on 4 vCPUs (AMD EPYC), summing to 92 s.", "Our DFT code, r²SCAN single point, 4 runs (22 atoms, spin-polarised, light settings): from 19 s (120 k-points) to 44 s (150 k-points) on 16 vCPUs (Intel Xeon), summing to 1.9 min.", "Our DFT code, r²SCAN relaxation (11 atoms, 288 k-points, 8 steps): 14 s on 16 vCPUs (Intel Xeon).", "Our DFT code, r²SCAN single point with band energies (11 atoms, 300 k-points, bands at 233 k-points): 19 s on 16 vCPUs (Intel Xeon).", "Our DFT code, r²SCAN single point with density of states (11 atoms, 135 k-points, 1,080-point k-mesh for the density of states): 13 s on 16 vCPUs (Intel Xeon).", "Our DFT code, r²SCAN+SOC single point with density of states (11 atoms, 135 k-points, 1,080-point k-mesh for the density of states): 18 s on 16 vCPUs (AMD EPYC).", "Together these used 54 vCPU-minutes."]}}